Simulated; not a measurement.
{"formula": "Ca2InBi2", "space_group": "P6_3/mmc", "property": "optical response and colour of a metal", "method": {"name": "r²SCAN+rVV10", "program": "dft", "known_error": "In our tests on 21 metals, its reflectance near 633 nm missed the measured one by 4 percentage points in the median, but by 19 to 28 in copper, TiN and AuAl₂, and in an earlier test by 38 in VN."}, "notes": ["The spectrum is that of independent particles, without local fields or spin–orbit coupling. The free electrons' damping isn't calculated, but taken as 0.1 eV. The transitions between bands are smeared by 0.1 eV, and their lifetimes, which would smooth peaks and dips, are left out.", "A reflectance is a flat surface's at normal incidence, and the colour is that of its mirror reflection in daylight. They and ε are means over polarisations. The film is free-standing and has that mean ε, and the sunlight is AM1.5G. The sphere is far smaller than the wavelength, and a value for a range is a mean over photon energy. The dip is the lowest clear local minimum from 390 to 750 nm, and its place is only rough.", "The lowest plasmon is taken as the first energy at which ε₁ rises through zero with an ε₂ under 2, or under 5 if that zero is sharp. The strongest peak of energy loss can lie far higher. Over 8 eV ε₁ often grazes zero, so the plasmon can be many eV wide, and another zero could have counted. Its energy hasn't been tested against measurement."], "structure": {"cell": {"a": 5.146, "c": 13.628}, "sites": [["Ca", "4f", "1/3", "2/3", 0.6003], ["In", "2b", 0, 0, 0.25], ["Bi", "2a", 0, 0, 0], ["Bi", "2c", "1/3", "2/3", 0.25]], "relaxed_in": "r²SCAN+rVV10", "starting_structure": "a calculated one from the Alexandria database"}, "values": {"unscreened_plasma_energy_of_free_electrons_eV": 3.75, "least_unscreened_plasma_energy_over_polarisations_eV": 3.46, "polarisation_of_plasmon_and_onset": "across c", "lowest_plasmon_eV": 12.19, "interband_onset_eV": null, "reflectance_percent": {"450 nm": 42, "550 nm": 45, "633 nm": 53, "650 nm": 54}, "permittivity_at_633_nm": {"ε1": -1.9, "ε2": 17}, "dip_in_reflectance": {"wavelength_nm": 450, "reflectance_percent": 42}, "interband_ε2": {"0.5 eV": 11, "0.75 eV": 19, "1 eV": 19, "1.25 eV": 17, "1.5 eV": 21, "2 eV": 15, "3 eV": 14, "5 eV": 6.0}, "plasmonic_quality_−ε1/ε2_at_633_nm": 0.11, "colour_CIELAB": {"L*": 74, "a*": 2, "b*": 4, "C*": 5}, "sunlight_absorbed_by_an_opaque_piece_percent": 50, "daylight_through_a_10_nm_film_percent": 32, "width_of_hyperbolic_range_eV": 0.0, "absorption_of_a_small_sphere_in_water_um2_per_um3": {"400 to 700 nm": 17, "700 to 1350 nm": 5.8}, "mean_interband_ε2_from_800_to_2500_nm": 18}, "ground_state": {"method": "r²SCAN+rVV10", "program": "dft", "energy_above_hull_meV_per_atom": 108, "magnetic_order": "none"}, "notes_on_the_results": {"notes": ["The free electrons' plasma energy is 3.75 eV (3.9 across c and 3.5 along c). The plasmon is given for light polarised across c, where the crystal conducts best. That polarisation's ε₁ first rises through zero at 0.86 eV, but with an ε₂ of 21 that is too damped to count as a plasmon. The lowest zero that is sharp, or has little loss, is the plasmon at 12.19 eV.", "Up to 8 eV, the mean ε₂ of the transitions between bands has local peaks of 19 at 0.9 eV, 22 at 1.6 eV and 14 at 3.1 eV. For light polarised across c, the ε₂ of the transitions between bands is already over 1 at 0.3 eV, the lowest energy that is looked at, so no onset is given. A clear window, in which it stays under 1 just above the plasmon, is looked for only where the plasmon lies under 5 eV.", "The absorption of a small sphere of it in water has no strong, clear peak between 0.5 and 5 eV, but rises to 83 μm² per μm³ by 5 eV. The sphere's plasmon needs ε₁ near −3.5 and a small ε₂.", "From 2.09 eV to 2.83 eV, ε₁ is negative for one polarisation and positive for another, and that is the widest of several such stretches. But to count as hyperbolic it has to be larger in size than ε₂ in both, and no such range is 0.05 eV wide. Within that stretch it comes nearest at 2.61 eV, where ε is 4.5 + 12i across c and −3.9 + 9.9i along c."]}, "run_times": {"this_property": ["r²SCAN+rVV10 single point with independent-particle optics (10 atoms, 324 k-points, 168 bands, k·p interpolation between the k-points): 92 s on 4 vCPUs (AMD EPYC)."]}}